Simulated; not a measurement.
{"formula": "AcBi2O4At", "space_group": "P4/mmm", "property": "electric field gradients and quadrupole couplings", "method": {"name": "r²SCAN", "program": "dft", "known_error": "In our tests on 74 crystals, 83 quadrupole couplings of various elements lay typically 10% from the measured ones, and within 25% four times in five, though small ones can be far off."}, "notes": ["The gradients are for atoms at rest. Vzz is the tensor's principal value of largest size. A coupling is the size of eQVzz/h, for the isotope's tabulated quadrupole moment Q (Stone, IAEA, INDC(NDS)-0833, 2021, and for Bi arXiv:2503.19488). The gradients are calculated with harder PAW data than usual, which can change the gradients at elements other than Bi by about a tenth.", "Spin–orbit coupling is left out, which can move the gradients at and beside Bi and At. In our tests it moved some heavy elements' by next to nothing, and Bi's in Bi₂Se₃ by over half.", "The remaining notes are on the crystal's structure and ground state.", "Nearly all the compounds of At from which the hull is built are copies of like elements' compounds, so a missing competing phase is likelier than usual.", "Spin–orbit coupling, left out unless a result names it, is strong in At. In our r²SCAN tests it raised four astatides' formation energies by 0.2 eV per At atom, lowered KAtF₄'s by as much, and narrowed the astatides' gaps by up to 0.9 eV.", "The ground state's two gaps alone don't show whether spin–orbit coupling has inverted the bands.", "With spin–orbit coupling a gap in r²SCAN is usually too narrow, unless the bands are inverted, so it needn't be nearer the real one than the gap without."], "structure": {"cell": {"a": 4.073, "c": 10.04}, "sites": [["Bi", "2g", 0, 0, 0.2597], ["Ac", "1c", 0.5, 0.5, 0], ["O", "4i", 0, 0.5, 0.1578], ["At", "1d", 0.5, 0.5, 0.5]], "relaxed_in": "r²SCAN", "starting_structure": "a guess, made by putting other elements into another crystal's structure, with its cell estimated from like compounds, by learned potentials and a fit to DFT's volumes"}, "values": {"sites": {"Bi": {"Vzz_1e21_V_per_m2": -14.4, "asymmetry": 0.0, "Vzz_axis": "along c", "isotope": "209Bi", "quadrupole_coupling_size_MHz": 147, "highest_NQR_line_MHz": 24.5}, "Ac": {"Vzz_1e21_V_per_m2": -34.5, "asymmetry": 0.0}, "O": {"Vzz_1e21_V_per_m2": 8.64, "asymmetry": 0.77, "isotope": "17O", "quadrupole_coupling_size_MHz": 5.35, "highest_NQR_line_MHz": 1.47}, "At": {"Vzz_1e21_V_per_m2": 13.6, "asymmetry": 0.0}}}, "ground_state": {"method": "r²SCAN", "program": "dft", "energy_above_hull_meV_per_atom": 0, "magnetic_order": "none"}, "notes_on_the_results": {"notes": ["By Löwdin's projections, Bi's p orbital along the axis of Vzz holds 0.67 electrons, and the two across it 0.55 each on average. These counts move charge from anions to cations, so they compare only between sites with like neighbours, and to about 0.03 electron. In our tests an imbalance of under 0.2 electron followed the gradient poorly.", "The remaining notes are on the crystal's structure and ground state.", "At its size, the gap in r²SCAN is typically 20 to 40% too narrow, by our tests, and can be under half the real one."]}, "run_times": {"this_property": ["r²SCAN single point with electric field gradients (8 atoms, 256 k-points, 800 eV cutoff): 12 s on 4 vCPUs (AMD EPYC).", "r²SCAN single point (8 atoms, 256 k-points): 9 s on 4 vCPUs (AMD EPYC).", "Together these used 84 vCPU-seconds."]}}